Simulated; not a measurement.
{"reaction": "[In(H₂O)₆]³⁺ + C₃H₅O₃⁻ ⇌ [In(C₃H₅O₃)(H₂O)₄]²⁺ + 2 H₂O", "what": "Binding of C₃H₅O₃⁻, to give In(III) with 1 × L-lactate, at a net charge of +2", "ligand": {"name": "L-lactate", "as_a_neutral_molecule": "C₃H₆O₃", "SMILES_without_its_movable_protons,_and_with_its_donors_numbered": "[O-:1][C@@H](C)C([O-:2])=[O:3]"}, "about": "An equilibrium in water at 25 °C and infinite dilution, of the sort that decides what wet etches, cleans and polishes dissolve and keep in solution. A complex here has one central atom, and is given in its lowest form found, with whatever number of bound waters that has. Ions and ligands are crossed to fill series, so many of these species would really precipitate, polymerise or react further, or form too slowly to be seen, and none of that is considered.", "series": ["Binding of C₃H₅O₃⁻, to give M(III) with 1 × L-lactate, at a net charge of +2", "Binding of L, with a charge of −1, to give In(III) with 1 × L, at a net charge of +2", "Binding of C₃H₅O₃⁻, to give In(III) with n × L-lactate, at a net charge of +3 − n"], "method": {"solvent": "There are two models of the water, both inside a continuum. The fuller one gives each solute 12 explicit outer waters, beyond any that are bound to its centre. The other has no outer waters. The continuum has no hydrogen bonds, and hydrates small or highly charged ions too weakly, so without outer waters a reaction that neutralises charge is often too favourable by many powers of ten.", "structures": "The learned potential OrbMol-v2, with a cheap continuum and corrections from DFT, searched the number of bound waters, the donors, the protons' places, the shape and the conformation. The lowest forms were then relaxed in B3LYP-D4 by PySCF, in C-PCM water with SMD's radii, with def2-SVP on H to F, def2-TZVP on heavier atoms (less the main groups' f functions), and diffuse functions on N, chalcogens and halogens. They were ranked by their free energy in ωB97M-V, the main method, less 8 kJ/mol for each bound water, which is our estimate of its gain from outer waters. The lowest was given outer waters, as were any close second and any likely form with one or two more bound waters, which may last only among outer ones. The lowest of those was then taken, by that method and the potential's vibrations, or by DFT's own where those were in doubt. It's used in every method. The model with no outer waters uses the form from which that cluster was begun, which needn't be its own lowest. Except under its clusters, a species is described below as it is with no outer waters.", "outer_waters": "The learned potential searched about 250 arrangements of the outer waters on that form, and B3LYP-D4 relaxed the whole of the likeliest cluster in which the solute keeps its protons and ligands. Its vibrations are from one-sided differences of DFT's forces, less the potential's estimate of their anharmonic error. A solute X has the chemical potential of X(H₂O)₁₂, less that of (H₂O)₁₂ at a twelfth of the liquid's concentration. One minimum so stands for the liquid's many arrangements. Bound waters may come off as it relaxes, which leaves more than 12 outer ones, and those further ones are subtracted at water's own chemical potential. The solute's conformation isn't searched again among the waters, so it may keep an inner hydrogen bond that they would really open. A free ligand, or an ion with only water's ligands, usually has the mean of two or three independent searches. Any CCSD(T) value with outer waters is ωB97M-V's, plus what CCSD(T) changes in the reaction without them, in which each proton is for this counted as H₃O⁺ less H₂O. There is none if a species has another form among the waters.", "free_energies": "All methods share the terms for nuclear motion: a rigid rotor with B3LYP-D4's unscaled harmonic vibrations, from differences of its forces, with Grimme's free-rotor entropy for modes under about 100 cm⁻¹. Small imaginary wavenumbers, which waters' nearly free turns often give, count as real. The terms include the spin's multiplicity and the symmetry number, which for a complex and its clusters is that of its donors on the nearest ideal polyhedron, halved if it's chiral and its ligand isn't. A linear complex has the whole molecule's, if that is larger. Other forms, conformers and orbital degeneracy aren't counted. Solutes are at 1 mol/L, and water is the pure liquid.", "energies": "Final energies are single points by PySCF, in the def2-TZVPD basis with density fitting, in SMD's continuum of water at 25 °C, with SMD18's radii for Br and I and at least 2 Å for each metal. Elements past Kr have def2's scalar-relativistic core potentials, and there is no other relativity, no spin–orbit coupling and no counterpoise correction. The second continuum is C-PCM, with 1.2 times the van der Waals radii (1.32 Å for H, and at least 2.4 Å for metals) and no surface tensions. The values in a vacuum are on the same structures. There most ions with two or more negative charges don't bind their last electrons, which only the basis holds in. CCSD(T) is a composite estimate of its basis limit in a vacuum, with ωB97M-V's solvation energy added: Hartree–Fock in quadruple zeta, MP2's correlation extrapolated from triple and quadruple zeta (both by PySCF), and Psi4's DLPNO-CCSD(T) less its local MP2 in triple zeta, with its normal cut-offs, but for a tight one on pairs and looser ones on triples. The bases are jun-cc-pV(n+d)Z for H, B to F and Al to Cl, cc-pwCVnZ for the d block, and aug-cc-pwCVnZ less its highest diffuse shell for the heavier p block, with core potentials from Cu on. The d block's outer cores and the heavier p block's d shells are correlated, and other cores are frozen. On 14 small reactions of ours, the local approximation was 0.014 eV (0.6% of their mean size) from canonical CCSD(T) on average, and at most 0.04 eV (3%), and bound every complex a little too weakly.", "water": "With outer waters, a water molecule's chemical potential is the step from (H₂O)₁₂ to (H₂O)₁₃, by the means of about 16 searches of each. Without them, it's that of one molecule in the continuum, at 55.34 mol/L.", "properties": "Charges, spins and Wiberg's bond orders are of ωB97M-V's orbitals in SMD, in intrinsic atomic orbitals that are built on the free atoms' Hartree–Fock orbitals. The frontier levels are that calculation's too, where the lowest empty one is often a diffuse state, and the dipole is about the centre of mass.", "tests": "Of 464 species that were searched again with twice the starts, 13 came out over 14 kJ/mol lower with outer waters, which is 2.5 powers of ten in a constant, and 13 as much higher. The largest fall was 25 kJ/mol. Of 925 searches of outer waters on ions that had several, 1 ended over 25 kJ/mol above their middle one, or the lower of two. Such a stray is left out, but wouldn't be noticed in a complex with a ligand, which nearly always has only one. In 189 reactions with no outer waters, ωB97M-V/def2-QZVPPD was 2.9 kJ/mol from the main method on average (4.2% of their free energies' mean size). In 189 reactions with no outer waters, ωB97M-V by Psi4 was 0.9 kJ/mol from the main method on average (1.3% of their free energies' mean size).", "runs": "The runs below include those on rival forms, whose warnings needn't apply to the forms that are used."}, "results": [{"model": "with 12 outer waters", "equation": "[In(H₂O)₆]³⁺ + C₃H₅O₃⁻ ⇌ [In(C₃H₅O₃)(H₂O)₄]²⁺ + 2 H₂O", "known_error": "Against 553 binding constants that were measured, or follow from measured constants, ωB97M-V's values with 12 outer waters were 2.5 powers of ten off on average (50% of their mean size), with a mean error of +1.8. The other methods' average misses were: PBE0-D3(BJ) 3.3, r²SCAN-D4 2.9, CCSD(T) 2.5 (on 131). Between like-charged cases that differ only in the ion or the ligand, the 2741 changes were off by 67% of their measured mean size, and 92% of the 1754 of a power of ten or more had the right sign. Within one oxidation state, the 2708 changes were off by 67% of their measured mean size, and 92% of the 1736 of a power of ten or more had the right sign. The check of ωB97M-V, whose marks were 2 powers of ten, 50% and 85%, was missed. For the 172 with a ligand that we class, like this one, as binding by two donors, the mean error was +2.3, with a standard deviation of 1.8. For the 51 with this case's charges, the mean error was +0.3, with a standard deviation of 2.1. For the 17 with this ion, the mean error was +0.4, with a standard deviation of 2.4. For the 6 with this ligand, the mean error was +2.2, with a standard deviation of 1.1.", "scatter": "Independent searches of one solute's outer waters scatter by about 6 kJ/mol, which here is a standard deviation of about 1.4 in the value.", "log₁₀ K of binding": {"ωB97M-V": 4.9, "PBE0-D3(BJ)": 5.9, "r²SCAN-D4": 4.8, "CCSD(T)": 6.6}, "agreement": "The 4 methods agree in sign, and span 1.8, or 37% of ωB97M-V's value. They share the structures and the model of the water, whose errors aren't in that spread."}, {"model": "with no outer waters", "equation": "[In(H₂O)₆]³⁺ + C₃H₅O₃⁻ ⇌ [In(C₃H₅O₃)(H₂O)₄]²⁺ + 2 H₂O", "known_error": "Against 553 binding constants that were measured, or follow from measured constants, ωB97M-V's values with no outer waters were 9.3 powers of ten off on average (185% of their mean size), with a mean error of +9.3. The other methods' average misses were: PBE0-D3(BJ) 10.0, r²SCAN-D4 10.1, LC-ωPBE-D3(BJ) 10.4, CCSD(T) 9.1 (on 188). Between like-charged cases that differ only in the ion or the ligand, the 2741 changes were off by 121% of their measured mean size, and 93% of the 1754 of a power of ten or more had the right sign. Within one oxidation state, the 2708 changes were off by 120% of their measured mean size, and 93% of the 1736 of a power of ten or more had the right sign. The check of ωB97M-V, whose marks were 2 powers of ten, 50% and 85%, was missed. For the 172 with a ligand that we class, like this one, as binding by two donors, the mean error was +9.8, with a standard deviation of 4.6. For the 51 with this case's charges, the mean error was +10.5, with a standard deviation of 5.4. For the 17 with this ion, the mean error was +11.2, with a standard deviation of 5.1. For the 6 with this ligand, the mean error was +6.3, with a standard deviation of 2.4.", "log₁₀ K of binding": {"ωB97M-V": 9.7, "PBE0-D3(BJ)": 9.8, "r²SCAN-D4": 9.4, "LC-ωPBE-D3(BJ)": 10.3, "CCSD(T)": 11.5}, "agreement": "The 5 methods agree in sign, and span 2.1, or 22% of ωB97M-V's value. They share the structures and the model of the water, whose errors aren't in that spread.", "in_another_continuum": {"ωB97M-V in C-PCM": 15.4}}], "free_energy's_parts_kJ_per_mol": {"ωB97M-V energy in a vacuum": -1151.3, "ωB97M-V SMD solvation": 1106.1, "B3LYP-D4 nuclear motion, with spin and symmetry": -10.3, "total with no outer waters": -55.6, "ωB97M-V change to the model with outer waters": 27.5, "total with 12 outer waters": -28.1}, "species": [{"species": "[In(H₂O)₆]³⁺", "spin": "singlet", "coordination_number": 6, "shape": "octahedral", "bonds_to_the_centre": [{"donor": "H₂O", "B3LYP-D4_lengths_Å": [2.191, 2.192, 2.193, 2.193, 2.197, 2.199], "ωB97M-V_bond_orders": [0.33, 0.33, 0.33, 0.33, 0.33, 0.33]}], "ωB97M-V_charges_e": {"In": 1.79, "H₂O, on average": 0.2}, "most_positive_proton": {"on": "O", "ωB97M-V_charge_e": 0.451, "B3LYP-D4_bond_length_Å": 0.974}, "ωB97M-V_levels_eV": {"highest filled": -13.05, "lowest empty": -0.287}, "ωB97M-V_dipole_D": 6.04, "ωB97M-V_SMD_solvation_energy_kJ_per_mol": -1974.4, "CCSD_T1_diagnostic": 0.0109, "B3LYP-D4_zero_point_energy_kJ_per_mol": 389.9, "symmetry_number": 24, "searched": {"relaxations by the learned potential": 264, "constitutions ranked by DFT": 9, "forms that DFT began to relax": 6}, "other_forms": [{"form": "[In(H₂O)₇]³⁺", "spin": "singlet", "shape": "capped trigonal prismatic", "donors": {"H₂O": 7}, "free_energy_above_it_with_no_outer_waters_kJ_per_mol": {"ωB97M-V": 15.3, "PBE0-D3(BJ)": 21.7, "r²SCAN-D4": 11.4, "LC-ωPBE-D3(BJ)": 23.9}}, {"form": "[In(H₂O)₈]³⁺", "spin": "singlet", "shape": "square antiprismatic", "donors": {"H₂O": 8}, "free_energy_above_it_with_no_outer_waters_kJ_per_mol": {"ωB97M-V": 23.5, "PBE0-D3(BJ)": 35.5, "r²SCAN-D4": 18.6, "LC-ωPBE-D3(BJ)": 40.1}}], "forms_compared_with_outer_waters": {"about": "Each is from its own search, and as DFT left it. Their free energies are by ωB97M-V and the learned potential's vibrations, and are unsure by about 10 kJ/mol. ", "forms": [{"form": "[In(H₂O)₆]³⁺", "spin": "singlet", "shape": "octahedral", "donors": {"H₂O": 6}, "free_energy_kJ_per_mol": 0}, {"form": "[In(H₂O)₈]³⁺", "spin": "singlet", "shape": "dodecahedral", "donors": {"H₂O": 8}}]}, "its_clusters_with_outer_waters": [{"hydrogen_bonds_given_to_the_outer_waters": 12, "hydrogen_bonds_taken_from_them": 3, "ωB97M-V_charge_on_them_e": 0.91, "B3LYP-D4_bonds_to_the_centre_Å": {"H₂O": [2.196, 2.199, 2.2, 2.203, 2.204, 2.215]}, "ωB97M-V_chemical_potential_less_that_with_no_outer_waters_kJ_per_mol": -68.6}, {"hydrogen_bonds_given_to_the_outer_waters": 12, "hydrogen_bonds_taken_from_them": 2, "ωB97M-V_charge_on_them_e": 0.98, "B3LYP-D4_bonds_to_the_centre_Å": {"H₂O": [2.168, 2.185, 2.198, 2.198, 2.219, 2.233]}, "ωB97M-V_chemical_potential_less_that_with_no_outer_waters_kJ_per_mol": -74.7}]}, {"species": "C₃H₅O₃⁻", "spin": "singlet", "the_ligands'_movable_protons_are_on": {"alcohol O": 1}, "most_positive_proton": {"on": "O", "ωB97M-V_charge_e": 0.384, "B3LYP-D4_bond_length_Å": 0.98}, "ωB97M-V_most_negative_donor's_charge_e": -0.77, "ωB97M-V_levels_eV": {"highest filled": -9.584, "lowest empty": 1.134}, "ωB97M-V_dipole_D": 5.83, "ωB97M-V_SMD_solvation_energy_kJ_per_mol": -272.2, "CCSD_T1_diagnostic": 0.0152, "B3LYP-D4_zero_point_energy_kJ_per_mol": 213.9, "symmetry_number": 1, "searched": {"relaxations by the learned potential": 132, "constitutions ranked by DFT": 2, "forms that DFT began to relax": 1}, "its_clusters_with_outer_waters": [{"hydrogen_bonds_given_to_the_outer_waters": 1, "hydrogen_bonds_taken_from_them": 5, "ωB97M-V_charge_on_them_e": -0.31, "ωB97M-V_chemical_potential_less_that_with_no_outer_waters_kJ_per_mol": -4.3}, {"hydrogen_bonds_given_to_the_outer_waters": 1, "hydrogen_bonds_taken_from_them": 6, "ωB97M-V_charge_on_them_e": -0.35, "ωB97M-V_chemical_potential_less_that_with_no_outer_waters_kJ_per_mol": -0.4}, {"hydrogen_bonds_given_to_the_outer_waters": 0, "hydrogen_bonds_taken_from_them": 6, "ωB97M-V_charge_on_them_e": -0.38, "ωB97M-V_chemical_potential_less_that_with_no_outer_waters_kJ_per_mol": -7.4}]}, {"species": "[In(C₃H₅O₃)(H₂O)₄]²⁺", "spin": "singlet", "coordination_number": 6, "shape": "octahedral", "opposite_each_other": ["H₂O and H₂O", "H₂O and alcohol OH of C₃H₅O₃", "H₂O and carboxyl O of C₃H₅O₃"], "bonds_to_the_centre": [{"donor": "carboxyl O of C₃H₅O₃", "B3LYP-D4_lengths_Å": [2.118], "ωB97M-V_bond_orders": [0.42]}, {"donor": "alcohol OH of C₃H₅O₃", "B3LYP-D4_lengths_Å": [2.22], "ωB97M-V_bond_orders": [0.3]}, {"donor": "H₂O", "B3LYP-D4_lengths_Å": [2.192, 2.195, 2.216, 2.217], "ωB97M-V_bond_orders": [0.33, 0.33, 0.31, 0.31]}], "ωB97M-V_charges_e": {"In": 1.71, "C₃H₅O₃": -0.5, "H₂O, on average": 0.2}, "the_ligands'_movable_protons_are_on": {"alcohol O, bound to the centre": 1}, "most_positive_proton": {"on": "O", "ωB97M-V_charge_e": 0.451, "B3LYP-D4_bond_length_Å": 0.974}, "ωB97M-V_levels_eV": {"highest filled": -10.553, "lowest empty": -0.075}, "ωB97M-V_dipole_D": 23.11, "ωB97M-V_SMD_solvation_energy_kJ_per_mol": -1078.9, "CCSD_T1_diagnostic": 0.014, "B3LYP-D4_zero_point_energy_kJ_per_mol": 482.1, "symmetry_number": 1, "searched": {"relaxations by the learned potential": 176, "constitutions ranked by DFT": 31, "forms that DFT began to relax": 9}, "other_forms": [{"form": "[In(C₃H₅O₃)(H₂O)₅]²⁺", "spin": "singlet", "shape": "pentagonal bipyramidal", "donors": {"carboxyl O of C₃H₅O₃": 2, "H₂O": 5}, "the_ligands'_movable_protons_are_on": {"alcohol O": 1}, "free_energy_above_it_with_no_outer_waters_kJ_per_mol": {"ωB97M-V": -1.9, "PBE0-D3(BJ)": 4.7, "r²SCAN-D4": -6.0, "LC-ωPBE-D3(BJ)": 8.4}}, {"form": "[In(C₃H₅O₃)(H₂O)₆]²⁺", "spin": "singlet", "shape": "capped trigonal prismatic", "donors": {"carboxyl O of C₃H₅O₃": 1, "H₂O": 6}, "the_ligands'_movable_protons_are_on": {"alcohol O": 1}, "free_energy_above_it_with_no_outer_waters_kJ_per_mol": {"ωB97M-V": 30.4, "PBE0-D3(BJ)": 35.2, "r²SCAN-D4": 22.4, "LC-ωPBE-D3(BJ)": 43.8}}], "B3LYP-D4_harmonic_wavenumbers_cm⁻¹": "48 54 60 63 68 89 98 106 111 129 136 150 159 194 228 261 264 292 315 339 364 370 391 414 470 476 489 498 503 557 647 666 680 694 700 766 856 926 1030 1098 1106 1215 1324 1334 1378 1399 1441 1455 1578 1583 1584 1591 1678 3045 3098 3136 3150 3712 3713 3719 3723 3735 3783 3786 3792 3794", "B3LYP-D4_atoms_Å": "In 0.000 0.000 0.000; O 1.158 -0.281 -1.873; C 2.550 -0.633 -1.689; C 3.459 0.566 -1.925; C 2.722 -1.197 -0.270; O 1.773 -0.998 0.588; O 3.766 -1.790 0.000; H 2.782 -1.444 -2.396; H 3.298 0.959 -2.940; H 4.510 0.258 -1.836; H 3.256 1.362 -1.193; O -0.919 0.142 1.985; O -1.079 -1.905 -0.341; O -1.670 1.018 -0.996; O 0.838 2.013 0.397; H 1.037 0.331 -2.620; H -0.779 -0.632 2.560; H -1.879 0.306 1.983; H -0.939 -2.289 -1.225; H -2.043 -1.879 -0.207; H -2.134 0.483 -1.665; H -1.438 1.859 -1.429; H 0.192 2.691 0.663; H 1.341 2.394 -0.345", "forms_compared_with_outer_waters": {"about": "Each is from its own search, and as DFT left it. Their free energies are by ωB97M-V and the learned potential's vibrations, and are unsure by about 10 kJ/mol. ", "forms": [{"form": "[In(C₃H₅O₃)(H₂O)₄]²⁺", "spin": "singlet", "shape": "octahedral", "donors": {"alcohol OH of C₃H₅O₃": 1, "carboxyl O of C₃H₅O₃": 1, "H₂O": 4}, "the_ligands'_movable_protons_are_on": {"alcohol O, bound to the centre": 1}, "free_energy_kJ_per_mol": 0}, {"form": "[In(C₃H₅O₃)(H₂O)₅]²⁺", "spin": "singlet", "shape": "octahedral", "donors": {"carboxyl O of C₃H₅O₃": 1, "H₂O": 5}, "the_ligands'_movable_protons_are_on": {"alcohol O": 1}, "free_energy_kJ_per_mol": 0}]}, "its_clusters_with_outer_waters": [{"hydrogen_bonds_given_to_the_outer_waters": 9, "hydrogen_bonds_taken_from_them": 2, "ωB97M-V_charge_on_them_e": 0.77, "B3LYP-D4_bonds_to_the_centre_Å": {"carboxyl O of C₃H₅O₃": [2.168], "alcohol OH of C₃H₅O₃": [2.207], "H₂O": [2.149, 2.187, 2.207, 2.225]}, "ωB97M-V_chemical_potential_less_that_with_no_outer_waters_kJ_per_mol": -66.2}], "the_first_cluster's_B3LYP-D4_atoms_Å": "In 0.000 0.000 0.000; O 1.392 -0.266 -1.693; C 2.624 -0.955 -1.450; C 3.783 -0.218 -2.111; C 2.822 -1.110 0.067; O 1.853 -0.746 0.842; O 3.884 -1.580 0.483; H 2.541 -1.978 -1.856; H 3.585 -0.112 -3.188; H 4.718 -0.782 -1.983; H 3.908 0.782 -1.669; O -0.946 -0.038 1.929; O -0.867 -1.989 -0.401; O -1.555 0.804 -1.374; O 0.717 2.052 0.236; H 1.049 -0.392 -2.626; H -0.644 0.692 2.558; H -1.949 -0.016 1.923; H -1.256 -1.977 -1.316; H -1.644 -2.209 0.198; H -1.927 0.044 -1.902; H -1.161 1.413 -2.067; H 0.054 2.691 0.621; H 1.101 2.458 -0.582; O -1.962 -1.430 -2.786; H -1.264 -1.227 -3.445; H -2.716 -1.859 -3.258; O -1.132 3.550 1.430; H -1.973 3.198 1.047; H -1.153 4.510 1.302; O -4.092 -2.653 -3.986; H -4.651 -2.062 -4.516; H -3.832 -3.357 -4.601; O -2.983 -2.529 1.110; H -3.346 -1.643 1.347; H -3.673 -2.962 0.585; O 1.799 3.085 -2.028; H 2.608 2.609 -2.278; H 2.044 4.024 -2.014; O -3.252 2.249 0.270; H -2.740 1.769 -0.422; H -3.953 2.726 -0.198; O -3.587 0.037 1.861; H -3.664 0.853 1.313; H -3.949 0.252 2.755; O 2.461 0.997 2.980; H 2.305 0.360 2.249; H 3.096 1.635 2.621; O -0.425 2.199 -3.331; H -0.914 2.890 -3.803; H 0.386 2.625 -2.962; O -0.097 1.896 3.479; H 0.863 1.731 3.315; H -0.358 2.632 2.888; O -4.503 0.518 4.397; H -5.392 0.904 4.450; H -3.938 1.145 4.876; O 0.245 -0.351 -4.056; H 0.001 0.605 -4.036; H 0.747 -0.493 -4.873"}], "run_times": ["a search by a learned potential (OrbMol-v2, with a cheap continuum), with single points by B3LYP-D4 in C-PCM water in PySCF, 3 runs (3 to 25 atoms): 18 to 179 s each on 8 vCPUs (AMD EPYC).", "relaxation of the likeliest forms by B3LYP-D4 in C-PCM water, in PySCF, 2 runs (19 to 25 atoms): 99 to 591 s each on 8 vCPUs (AMD EPYC, Intel Xeon).", "a search by a learned potential (OrbMol-v2, with a cheap continuum), with single points and forces by B3LYP-D4 in C-PCM water in PySCF, 2 runs (25 to 30 atoms): 411 to 1,668 s each on 8 vCPUs (AMD EPYC).", "relaxation of the likeliest forms by B3LYP-D4 in C-PCM water, in PySCF, 2 runs (3 to 11 atoms): 17 to 46 s each on 4 vCPUs (AMD EPYC).", "vibrations by B3LYP-D4 in C-PCM water, in PySCF, 2 runs (3 to 11 atoms): 5 to 102 s each on 4 vCPUs (AMD EPYC, Intel Xeon).", "def2-TZVPD single points in PySCF, in four functionals in SMD water, and in ωB97M-V also in C-PCM and a vacuum, 9 runs (3 to 27 atoms): 11 to 1,145 s each on 4 vCPUs (AMD EPYC, Intel Xeon).", "vibrations by B3LYP-D4 in C-PCM water, in PySCF, 7 runs (19 to 30 atoms): 238 to 1,707 s each on 16 vCPUs (AMD EPYC, Intel Xeon).", "a search of outer waters by a learned potential (OrbMol-v2, with a cheap continuum), 9 runs (47 to 63 atoms): 733 to 1,375 s each on 32 vCPUs (AMD EPYC, Intel Xeon).", "relaxation with outer waters by B3LYP-D4 in C-PCM water, in PySCF, 8 runs (47 to 61 atoms): 495 to 1,228 s each on 16 vCPUs (AMD EPYC, Intel Xeon).", "def2-TZVPD single points in PySCF, in three functionals in SMD water, 5 runs (47 to 55 atoms): 675 to 1,727 s each on 16 vCPUs (AMD EPYC).", "def2-TZVPD single points in PySCF, in three functionals in SMD water, 4 runs (60 to 63 atoms): 846 to 1,161 s each on 32 vCPUs (AMD EPYC, Intel Xeon).", "vibrations with outer waters by B3LYP-D4 in C-PCM water, in PySCF, 10 runs (47 to 60 atoms): 1,533 to 2,461 s each on 32 vCPUs (AMD EPYC, Intel Xeon).", "relaxation of the likeliest forms by B3LYP-D4 in C-PCM water, in PySCF, 2 runs (30 atoms): 316 to 753 s each on 16 vCPUs (AMD EPYC).", "def2-TZVPD single points in PySCF, in four functionals in SMD water, and in ωB97M-V also in C-PCM and a vacuum, 2 runs (30 atoms): 663 to 726 s each on 8 vCPUs (Intel Xeon).", "relaxation with outer waters by B3LYP-D4 in C-PCM water, in PySCF (63 atoms): 1,051 s on 32 vCPUs (Intel Xeon)."]}